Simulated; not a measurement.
{"formula": "CsYCdSe3", "space_group": "Cmcm", "property": "phonon spectrum", "method": {"name": "harmonic phonons by finite displacements in r²SCAN+rVV10", "program": "The DFT code for the forces and phonopy 4.13 for the interpolation, with our own scripts for the force constants and sums", "known_error": "In our tests of r²SCAN on insulators without moments, the highest optical frequency at Γ, without any longitudinal shift, was typically 1.3% from the measured one (91 crystals) and the entropy at 298 K 1.2% (62), with nine in ten within about 6 and 4%, but one soft polar mode was 30% too low."}, "notes": ["The force constants are from frozen waves at 6 distinct wavevectors, on a superlattice that is at least 8 Å across.", "The LO–TO splitting is from Born charges and ε∞ found by perturbation theory with r²SCAN.", "The optical frequencies at Γ are without the shift of the longitudinal modes.", "On a superlattice under 10 Å across the displacements may be off by 5% or more, since it has few of the long waves on which they rest.", "The sums over the modes are given whether or not the crystal survives to each temperature, and leave out anharmonicity and thermal expansion.", "An instability between the calculated wavevectors could be missed, as could a weak one to a uniform strain.", "The Debye temperature is that of a Debye spectrum with the same mean frequency, and can lie far from the usual one, which rests on the sound waves.", "The dispersion's lines are in the reciprocal axes of the conventional cell, and run from Γ up to the wave that doubles the primitive cell. A point with * is interpolated, which is least sure for the lowest branches, and can make a real mode imaginary. At ζ = 0 the longitudinal modes have their shift for that direction. On a superlattice under 10 Å across, a low mode with * can be off by half or more, as one was in our test of HfVGe.", "Wavevectors q are in the reciprocal axes of the conventional cell. After ≡ comes the shortest equivalent one.", "The remaining notes are on the crystal's structure and ground state.", "The gap in r²SCAN+rVV10 is typically 20 to 30% too narrow, by our tests."], "values": {"has_imaginary_modes": false, "highest_frequency_cm-1": 226, "optical_frequencies_at_gamma_cm-1": [40, 42, 43, 49, 55, 58, 58, 66, 67, 75, 75, 75, 79, 104, 113, 114, 128, 131, 136, 136, 142, 144, 165, 165, 166, 167, 168, 169, 182, 189, 211, 212, 219], "highest_longitudinal_frequency_at_gamma_cm-1": 226, "frequencies_at_zone_boundary_cm-1": {"q = (1, 0, 0) ≡ (0, 1, 0)": [23, 28, 34, 39, 42, 47, 47, 54, 58, 58, 63, 63, 72, 75, 76, 76, 104, 113, 114, 129, 130, 136, 136, 142, 146, 165, 167, 167, 168, 168, 169, 182, 189, 208, 223, 225], "q = (0, 0, 1/2)": [23, 23, 30, 30, 42, 42, 55, 55, 61, 61, 66, 66, 72, 72, 77, 77, 109, 109, 114, 114, 136, 136, 139, 139, 162, 162, 168, 168, 171, 171, 192, 192, 197, 197, 221, 221], "q = (1, 0, 1/2) ≡ (0, 1, 1/2)": [31, 31, 42, 42, 47, 47, 51, 51, 57, 57, 66, 66, 69, 69, 72, 72, 110, 110, 113, 113, 136, 136, 138, 138, 163, 163, 168, 168, 172, 172, 183, 183, 195, 195, 224, 224], "q = (1/2, 1/2, 0)": [37, 38, 44, 50, 56, 62, 63, 64, 65, 71, 72, 78, 86, 90, 90, 111, 112, 118, 120, 125, 129, 140, 146, 148, 149, 156, 163, 167, 170, 174, 176, 181, 190, 199, 206, 221], "q = (1/2, 1/2, 1/2)": [38, 38, 48, 48, 60, 60, 63, 63, 70, 70, 74, 74, 84, 84, 112, 112, 115, 115, 116, 116, 132, 132, 141, 141, 163, 163, 163, 163, 178, 178, 181, 181, 183, 183, 216, 216]}, "dispersion_cm-1": {"(ζ, 0, 0)": {"ζ = 0": [0, 0, 0, 40, 42, 43, 49, 56, 58, 59, 66, 67, 75, 75, 75, 79, 103, 113, 114, 128, 131, 136, 142, 144, 163, 165, 165, 166, 167, 168, 182, 189, 210, 211, 212, 219], "ζ = 1/2*": [38, 38, 48, 49, 52, 59, 63, 65, 69, 71, 72, 78, 86, 90, 90, 111, 112, 118, 119, 125, 129, 140, 146, 148, 149, 156, 163, 167, 170, 174, 175, 181, 190, 199, 205, 221], "ζ = 1": [23, 28, 34, 39, 42, 47, 47, 54, 58, 58, 63, 63, 72, 75, 76, 76, 104, 113, 114, 129, 130, 136, 136, 142, 146, 165, 167, 167, 168, 168, 169, 182, 189, 208, 223, 225]}, "(0, ζ, 0)": {"ζ = 0": [0, 0, 0, 40, 42, 43, 49, 55, 58, 59, 66, 70, 75, 75, 75, 90, 103, 113, 114, 128, 131, 136, 136, 142, 144, 165, 165, 166, 167, 168, 169, 182, 194, 211, 219, 226], "ζ = 1/2*": [15, 18, 27, 37, 45, 45, 46, 52, 58, 61, 65, 66, 73, 75, 76, 84, 104, 113, 114, 128, 130, 136, 136, 142, 145, 165, 166, 166, 167, 168, 169, 182, 191, 209, 221, 226], "ζ = 1": [23, 28, 34, 39, 42, 47, 47, 54, 58, 58, 63, 63, 72, 75, 76, 76, 104, 113, 114, 129, 130, 136, 136, 142, 146, 165, 167, 167, 168, 168, 169, 182, 189, 208, 223, 225]}, "(0, 0, ζ)": {"ζ = 0": [0, 0, 0, 41, 42, 43, 49, 55, 58, 61, 66, 67, 75, 75, 75, 79, 104, 113, 114, 128, 131, 136, 136, 144, 164, 165, 166, 167, 168, 169, 182, 189, 202, 211, 212, 224], "ζ = 1/4*": [11, 16, 27, 34, 39, 48, 48, 55, 57, 63, 66, 68, 73, 74, 76, 78, 105, 113, 114, 118, 135, 136, 136, 142, 162, 164, 168, 168, 169, 170, 185, 191, 200, 203, 218, 224], "ζ = 1/2": [23, 23, 30, 30, 42, 42, 55, 55, 61, 61, 66, 66, 72, 72, 77, 77, 109, 109, 114, 114, 136, 136, 139, 139, 162, 162, 168, 168, 171, 171, 192, 192, 197, 197, 221, 221]}}, "density_of_states": {"bin_width_cm-1": 20, "percent_of_modes": [0, 7, 13, 18, 5, 11, 8, 9, 15, 8, 5, 1]}, "mean_frequency_cm-1": 116, "mean_frequency_by_element_cm-1": {"Cs": 55, "Y": 132, "Cd": 110, "Se": 133}, "debye_temperature_of_the_mean_frequency_K": 223, "widest_gap_cm-1": 0, "zero_point_energy_meV_per_atom": 21.6, "vibrational_free_energy_meV_per_atom": {"50 K": 20, "100 K": 13, "200 K": -15, "298 K": -54, "600 K": -219, "1000 K": -499}, "vibrational_entropy_J_per_K_mol_atoms": {"50 K": 7.8, "100 K": 18.8, "200 K": 33.8, "298 K": 43.3, "600 K": 60.4, "1000 K": 73.1}, "isochoric_heat_capacity_J_per_K_mol_atoms": {"50 K": 11.9, "100 K": 19.4, "200 K": 23.3, "298 K": 24.2, "600 K": 24.7, "1000 K": 24.9}, "isochoric_specific_heat_at_298_K_J_per_g_K": 0.254, "mean_on_site_force_constant_N_per_m": {"Cs": 26, "Y": 104, "Cd": 106, "Se": 94}, "rms_displacement_along_one_axis_at_298_K_Å": {"Cs": 0.155, "Y": 0.105, "Cd": 0.121, "Se": 0.109}, "rms_displacement_along_one_axis_at_0_K_Å": {"Cs": 0.051, "Y": 0.042, "Cd": 0.044, "Se": 0.045}, "rms_displacement_by_axis_at_298_K_Å": {"Cs": {"a": 0.143, "b": 0.132, "c": 0.186}, "Y": {"a": 0.092, "b": 0.125, "c": 0.094}, "Cd": {"a": 0.112, "b": 0.143, "c": 0.103}, "Se": {"a": 0.105, "b": 0.116, "c": 0.105}}}, "structure": {"cell": {"a": 4.247, "b": 15.82, "c": 11.094}, "sites": [["Cs", "4c", 0, 0.2571, 0.25], ["Y", "4a", 0, 0, 0], ["Cd", "4c", 0, 0.5431, 0.25], ["Se", "4c", 0, 0.9407, 0.25], ["Se", "8f", 0, 0.379, 0.5444]], "relaxed_in": "r²SCAN+rVV10", "starting_structure": "a measured one from the Crystallography Open Database"}, "ground_state": {"method": "r²SCAN+rVV10", "program": "dft", "energy_above_hull_meV_per_atom": 0, "magnetic_order": "none"}, "notes_on_the_results": {"notes": ["The zone's boundary is listed only where a wave doubles the cell. The softest mode there has 51% of its kinetic energy on Se, 26% on Cd and 23% on Y, and moves the atoms mostly along c.", "The spectrum has no gap wider than 6 cm⁻¹."]}, "run_times": {"this_property": ["r²SCAN+rVV10 single point, 56 runs: from 9 s (12 atoms, 64 k-points) to 42 s (24 atoms, 32 k-points) on 16 vCPUs (AMD EPYC), summing to 23 min.", "r²SCAN DFPT permittivity and Born charges with their ground state (12 atoms, 40 k-points, further k-points of its own for the field's response): 32 s on 16 vCPUs (AMD EPYC).", "phonopy, phonon spectrum and thermal properties from given force constants (12 atoms): 3 s on 4 vCPUs (AMD EPYC).", "phonopy, phonon density of states from given force constants (12 atoms): 2 s on 4 vCPUs (AMD EPYC).", "phonopy, phonon dispersion from given force constants (12 atoms): 2 s on 4 vCPUs (AMD EPYC).", "Together these used 6.2 vCPU-hours."]}}